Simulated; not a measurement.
{"material": "Ni(001) on AlN(11−20) (wurtzite structure)", "family": "metal films on covalent crystals", "design": {"metal": "Ni(001)", "substrate": "AlN(11-20)"}, "interface": "Ni(001) on AlN(11−20) (wurtzite structure)", "metal_structure": "fcc", "model": "A clean film on a clean face, at 0 K. It is strained to a common cell with at least six of its atoms to a layer, and never to a smaller one or a multiple of that, even where the two lattices match, so it usually meets the face at many different sites. The work of adhesion is the work to part them, or twice the metal's surface energy if that is less. The contact angle follows from it by the Young–Dupré equation.", "method": "r²SCAN+rVV10 with PAW at 450 eV, in the DFT code. The learned potential PET-MAD searched for the face's reconstruction and the film's placing, and DFT relaxed the lowest that it found, with the ceramic's lower half held and the film's outer layers rigid. There is no dipole correction. Each material's crystal and surface energy, and an insulator's band edges, were calculated once beforehand, and aren't among this design's timed runs.", "check_against_measurements": {"summary": "This method failed its check. The work of adhesion was compared with published wetting, mostly read at second hand. Nearly all is of liquid drops, whose works were divided by 0.78, the median ratio of the liquids' measured tensions to the calculated surface energies. On 27 pairs, changes were 0.65 J/m² off, where 0.45 was allowed and predicting none gives 0.61, and the values were 0.7 J/m² too high on average, perhaps because the measured faces were oxidised. Changes of metal on one crystal were 0.44 off, against 0.70, and changes of crystal 0.92, against 0.36. The angle was not scored, and the height and the barrier are unchecked. Only six of the listed crystals were compared, and no film of Sb, Bi or a compound.", "properties": {}}, "warnings": ["The pair was screened for reactions by a potential with no spin, which can miss this metal's."], "work_of_adhesion_J_per_m2": 2.51, "work_to_part_J_per_m2": 2.51, "work_to_part_before_sides_relax_J_per_m2": 3.22, "work_to_part_by_PET_MAD_J_per_m2": 2.23, "given_back_as_sides_relax_J_per_m2": {"film": 0.27, "ceramic": 0.44}, "contact_angle_degrees": 98, "metal_surface_energy_J_per_m2": 2.91, "ceramic_surface_energy_mean_of_both_faces_J_per_m2": 2.71, "first_layer_above_highest_ceramic_atom_angstrom": 1.81, "first_layer_to_nearest_ceramic_atom": {"Ni–Al": {"least_angstrom": 2.33, "mean_angstrom": 2.48, "film_atoms": 9, "film_atoms_near_the_least": 8, "near_means_within_angstrom": 0.35}, "Ni–N": {"least_angstrom": 1.96, "mean_angstrom": 2.39, "film_atoms": 9, "film_atoms_near_the_least": 6, "near_means_within_angstrom": 0.35}}, "in_the_top_angstrom_of_a_cell_of_the_bare_face": "2 N and 2 Al", "area_angstrom2": 53.5, "film_principal_strains": [0.0336, -0.0436], "angle_as_laid_between_film_shortest_in_plane_bond_and_face_shortest_repeat_degrees": 47.2, "k_mesh": [4, 4, 1], "electron_barrier_with_HSE06_edges_eV": 2.98, "ceramic_HSE06_gap_on_its_mesh_eV": 5.63, "barrier_range_over_the_middle_atoms_eV": 0.14, "barrier_definition": "The bulk's HSE06 conduction edge, lined up on the electrostatic potential at the slab's middle atoms, less the slab's r²SCAN+rVV10 Fermi level. The range is the span of those atoms' line-ups. That span is between single sites of a thin, relaxed slab, and isn't the mean's error. In 173 test designs the innermost atoms alone moved the mean by at most about 0.25 eV.", "bulk_HSE06_and_r2SCAN_edges_seconds_on_16_CPUs": 20, "structure_relaxed_by_PET_MAD": {"cell_angstrom": [[-5.374, 4.973, 0.0], [-5.374, -4.973, 0.0], [0.0, 0.0, 25.846]], "elements": ["Al", "Al", "Al", "Al", "N", "N", "N", "N", "Al", "Al", "N", "N", "Al", "Al", "N", "N", "Al", "Al", "N", "N", "Al", "Al", "N", "N", "Al", "Al", "Al", "Al", "N", "N", "N", "N", "Al", "Al", "Al", "Al", "N", "N", "N", "N", "Al", "Al", "N", "N", "Al", "Al", "N", "N", "Ni", "Ni", "Ni", "Ni", "Ni", "Ni", "Ni", "Ni", "Ni", "Ni", "Ni", "Ni", "Ni", "Ni", "Ni", "Ni", "Ni", "Ni", "Ni", "Ni", "Ni", "Ni", "Ni", "Ni", "Ni", "Ni", "Ni", "Ni", "Ni", "Ni", "Ni", "Ni", "Ni", "Ni", "Ni", "Ni"], "positions_angstrom": [[-0.736, -0.084, 5.665], [-6.111, -0.084, 5.665], [-4.64, 2.401, 5.665], [-4.64, -2.571, 5.665], [-6.269, -1.849, 5.5], [-6.269, 3.124, 5.5], [-4.481, 0.638, 5.5], [-9.856, 0.638, 5.5], [-3.575, 0.017, 6.987], [-8.949, 0.017, 6.987], [-3.582, 3.092, 7.018], [-3.582, -1.881, 7.018], [-7.175, -2.469, 6.987], [-7.175, 2.504, 6.987], [-1.794, 0.606, 7.019], [-7.168, 0.606, 7.019], [-0.896, 0.004, 8.59], [-6.27, 0.004, 8.59], [-6.27, -1.894, 8.59], [-6.27, 3.078, 8.59], [-4.479, 2.49, 8.59], [-4.479, -2.483, 8.59], [-4.479, 0.592, 8.59], [-9.853, 0.592, 8.59], [-3.576, 0.002, 10.124], [-8.959, -0.001, 10.127], [-7.166, -2.487, 10.132], [-7.168, 2.485, 10.125], [-3.576, 3.077, 10.155], [-3.589, -1.894, 10.149], [-1.792, 0.594, 10.158], [-7.165, 0.585, 10.14], [-0.904, 0.008, 11.724], [-6.25, -0.018, 11.681], [-4.473, 2.502, 11.716], [-4.489, -2.5, 11.706], [-6.279, -1.914, 11.72], [-6.232, 3.109, 11.643], [-4.472, 0.599, 11.684], [-9.886, 0.603, 11.671], [-3.606, -0.088, 13.166], [-8.951, 0.105, 13.178], [-3.612, 3.151, 13.299], [-3.522, -1.939, 13.198], [-7.212, -2.505, 13.23], [-7.077, 2.498, 13.162], [-1.833, 0.547, 13.329], [-7.163, 0.636, 13.134], [-15.512, -0.69, 15.186], [-13.61, 0.989, 15.153], [-17.124, -2.433, 15.389], [-13.863, -2.372, 15.072], [-11.863, -0.635, 14.882], [-15.425, -4.132, 15.231], [-17.332, 0.81, 14.948], [-15.54, 2.534, 14.812], [-19.01, -0.975, 15.15], [-17.258, -0.708, 16.899], [-15.49, 0.975, 16.8], [-13.658, 2.514, 16.942], [-15.406, -2.416, 16.944], [-13.671, -0.74, 16.847], [-11.852, 0.818, 16.915], [-13.656, -4.092, 16.825], [-11.91, -2.39, 16.687], [-10.095, -0.85, 16.824], [-15.451, -0.771, 18.613], [-13.66, 0.887, 18.613], [-17.243, -2.428, 18.613], [-13.66, -2.428, 18.613], [-11.868, -0.771, 18.613], [-15.451, -4.086, 18.613], [-17.243, 0.887, 18.613], [-15.451, 2.544, 18.613], [-19.034, -0.771, 18.613], [-17.243, -0.771, 20.346], [-15.452, 0.887, 20.346], [-13.66, 2.544, 20.346], [-15.452, -2.428, 20.346], [-13.66, -0.771, 20.346], [-11.868, 0.887, 20.346], [-13.66, -4.086, 20.346], [-11.868, -2.428, 20.346], [-10.077, -0.771, 20.346]]}, "structure_relaxed_by_DFT": {"cell_angstrom": [[-5.374, 4.973, 0.0], [-5.374, -4.973, 0.0], [0.0, 0.0, 25.846]], "elements": ["Al", "Al", "Al", "Al", "N", "N", "N", "N", "Al", "Al", "N", "N", "Al", "Al", "N", "N", "Al", "Al", "N", "N", "Al", "Al", "N", "N", "Al", "Al", "Al", "Al", "N", "N", "N", "N", "Al", "Al", "Al", "Al", "N", "N", "N", "N", "Al", "Al", "N", "N", "Al", "Al", "N", "N", "Ni", "Ni", "Ni", "Ni", "Ni", "Ni", "Ni", "Ni", "Ni", "Ni", "Ni", "Ni", "Ni", "Ni", "Ni", "Ni", "Ni", "Ni", "Ni", "Ni", "Ni", "Ni", "Ni", "Ni", "Ni", "Ni", "Ni", "Ni", "Ni", "Ni", "Ni", "Ni", "Ni", "Ni", "Ni", "Ni"], "positions_angstrom": [[-0.736, -0.084, 5.665], [-6.111, -0.084, 5.665], [-4.64, 2.401, 5.665], [-4.64, -2.571, 5.665], [-6.269, -1.849, 5.5], [-6.269, 3.124, 5.5], [-4.481, 0.638, 5.5], [-9.856, 0.638, 5.5], [-3.575, 0.017, 6.987], [-8.949, 0.017, 6.987], [-3.582, 3.092, 7.018], [-3.582, -1.881, 7.018], [-7.175, -2.469, 6.987], [-7.175, 2.504, 6.987], [-1.794, 0.606, 7.019], [-7.168, 0.606, 7.019], [-0.896, 0.004, 8.59], [-6.27, 0.004, 8.59], [-6.27, -1.894, 8.59], [-6.27, 3.078, 8.59], [-4.479, 2.49, 8.59], [-4.479, -2.483, 8.59], [-4.479, 0.592, 8.59], [-9.853, 0.592, 8.59], [-3.581, 0.002, 10.128], [-8.961, -0.0, 10.129], [-7.166, -2.486, 10.134], [-7.168, 2.485, 10.125], [-3.575, 3.078, 10.145], [-3.588, -1.895, 10.142], [-1.797, 0.594, 10.147], [-7.169, 0.586, 10.133], [-0.918, 0.01, 11.722], [-6.261, -0.016, 11.686], [-4.464, 2.507, 11.717], [-4.488, -2.498, 11.704], [-6.276, -1.91, 11.709], [-6.227, 3.109, 11.632], [-4.483, 0.604, 11.678], [-9.896, 0.603, 11.661], [-3.61, -0.087, 13.166], [-8.968, 0.097, 13.175], [-3.59, 3.153, 13.273], [-3.504, -1.925, 13.166], [-7.198, -2.509, 13.233], [-7.083, 2.492, 13.142], [-1.853, 0.551, 13.299], [-7.192, 0.639, 13.121], [-15.493, -0.685, 15.249], [-13.616, 1.0, 15.171], [-17.128, -2.417, 15.414], [-13.851, -2.367, 15.072], [-11.852, -0.651, 14.904], [-15.422, -4.117, 15.267], [-17.299, 0.829, 14.96], [-15.556, 2.529, 14.813], [-18.996, -0.953, 15.165], [-17.245, -0.696, 16.924], [-15.466, 0.993, 16.828], [-13.633, 2.529, 16.965], [-15.394, -2.41, 16.956], [-13.658, -0.737, 16.864], [-11.836, 0.827, 16.926], [-13.655, -4.093, 16.842], [-11.912, -2.394, 16.74], [-10.09, -0.855, 16.832], [-15.439, -0.763, 18.654], [-13.648, 0.895, 18.654], [-17.231, -2.42, 18.654], [-13.648, -2.42, 18.654], [-11.856, -0.763, 18.654], [-15.439, -4.078, 18.654], [-17.231, 0.895, 18.654], [-15.439, 2.552, 18.654], [-19.022, -0.763, 18.654], [-17.231, -0.763, 20.387], [-15.439, 0.895, 20.387], [-13.648, 2.552, 20.387], [-15.439, -2.42, 20.387], [-13.648, -0.763, 20.387], [-11.856, 0.895, 20.387], [-13.648, -4.078, 20.387], [-11.856, -2.42, 20.387], [-10.065, -0.763, 20.387]]}, "run_times": ["search of a film's placings with PET-MAD (84 atoms): 66 s on 16 vCPUs (AMD EPYC).", "r²SCAN+rVV10 relaxation of a slab, 5 runs (36 to 84 atoms): 35 to 1,566 s each on 16 vCPUs (AMD EPYC, Intel Xeon).", "r²SCAN+rVV10 levels of a slab (84 atoms): 115 s on 16 vCPUs (Intel Xeon)."]}